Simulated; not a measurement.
{"formula": "Sr3Pd4P4", "space_group": "Pmmm", "property": "orbital make-up of the electronic states", "method": {"name": "r²SCAN, with Löwdin's projections of the states", "program": "our DFT code", "known_error": "In our tests on 61 crystals, our DFT code and VASP agreed within 0.05 eV on a centre and 1 point on a share nine times in ten, but another choice of orbitals often changes a share by 10 to 60% of itself, and typically moves a centre by 0.1 eV, or by 0.3 for an early metal's d and 0.7 for a metal's p."}, "notes": ["Our DFT code projects the states on free atoms' orbitals, made orthogonal by Löwdin's method, and our own script averages over energy, so counts and shares are approximate.", "A shell's centre is the mean energy of the middle 80% of its filled states, over all its element's atoms, and its marks are the means around their 10% and 90% points. Its count includes its share of the bonds, so a formally empty shell has one too.", "Energies are from the Fermi level, and states are counted down to −12 eV, or −17 for P 3p. A shell may have gaps between its marks, so its centre is a mean and needn't be a level. Weight in a distant band can pull a mark far out, and the centre too.", "Densities of states are of both spins, and are converged to about 5%, except beside narrow peaks and in dips. Those at the Fermi level are averaged over about 0.1 eV, so beside a steep edge they take in its tail.", "The rest of the states lies in shells that aren't named, such as most elements' outer s, or in no orbital, as between the atoms. Most metals' empty p shells aren't projected on, so their neighbours' counts and shares take in part of that weight.", "The empty d shell of Sr is projected on for the shares, and not for the counts.", "The d shell of Sr is wide enough to take in part of the neighbours' states, so its weight at the Fermi level can be too high."], "values": {"filled_shells": {"Pd 4d": {"electrons_per_atom": 9.3, "centre_eV": -3.24, "lower_mark_eV": -5.0, "upper_mark_eV": -1.6}, "P 3p": {"electrons_per_atom": 4.0, "centre_eV": -3.48, "lower_mark_eV": -5.9, "upper_mark_eV": -0.6}}, "states_at_the_fermi_level_per_eV_per_atom": 0.26, "mean_states_per_eV_per_atom_in_ranges_from_the_fermi_level": {"−1.5 to 0 eV": 0.49, "−0.3 to 0 eV": 0.41, "0 to 0.3 eV": 0.24, "0 to 1.5 eV": 0.25}, "shares_at_the_fermi_level_percent": {"P 3p": 45, "Pd 4d": 28, "Sr 4d": 19, "the rest": 9}, "states_at_the_fermi_level_per_eV_per_atom_of_its_element": {"Sr 4d": 0.18, "Pd 4d": 0.2, "P 3p": 0.32}}, "structure": {"cell": {"a": 4.167, "b": 4.27, "c": 12.244}, "sites": [["Sr", "1a", 0, 0, 0], ["Sr", "2s", 0.5, 0, 0.2958], ["Pd", "1c", 0, 0, 0.5], ["Pd", "1h", 0.5, 0.5, 0.5], ["Pd", "2r", 0, 0.5, 0.1902], ["P", "2r", 0, 0.5, 0.3872], ["P", "2t", 0.5, 0.5, 0.0935]], "relaxed_in": "r²SCAN", "starting_structure": "a calculated one from the Open Quantum Materials Database"}, "ground_state": {"method": "r²SCAN", "program": "our DFT code", "energy_above_hull_meV_per_atom": 0, "magnetic_order": "none"}, "notes_on_the_results": {"notes": ["Within 1.5 eV of the Fermi level the density of states, per eV and atom and averaged over about 0.1 eV, is highest (0.60) at −0.65 eV. Within 1.5 eV of the Fermi level it is lowest (0.21) at +0.65 eV."]}, "run_times": {"this_property": ["Our DFT code, r²SCAN single point with density of states, 2 runs (11 atoms, 216 k-points, 1,440-point k-mesh for the density of states): 28 to 29 s each on 16 vCPUs (AMD EPYC).", "Of these, the runs added for the analysis of the shells (methods run: r²SCAN) used 7.5 vCPU-minutes.", "Of these, the runs added for the analysis of the Fermi level (methods run: r²SCAN) used 7.7 vCPU-minutes.", "A calculation may also rest on runs that weren't added for it."]}}